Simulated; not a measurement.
{"formula": "CsRa2Co2F9", "space_group": "R3m", "property": "effective masses", "method": {"name": "r²SCAN+U without spin–orbit coupling or phonons, as the bare bands' conductivity masses, averaged over each edge's carriers at 300 K", "program": "The DFT code and BoltzTraP2 26.3.1"}, "notes": ["A carrier's mass is the harmonic mean over directions.", "The distance to the next band is the least at one k-point, among the states within 0.1 eV of the edge.", "A density-of-states mass is that of one band with both spins which would hold as many carriers.", "The moments are held in their order, which a real crystal may have lost at 300 K. Another order, even of nearly the same energy, can halve or double a heavy mass.", "Values are capped at 50 mₑ. A heavier mass is only rough, and the interpolation's noise can make it far too light.", "These masses can depend strongly on the U, and with the same U two codes differed by a quarter in one of our tests. Real carriers in such a crystal may hop as small polarons, which are left out.", "Coordinates of k are in the reciprocal axes of the conventional cell.", "The remaining notes are on the crystal's structure and ground state.", "Nearly all the compounds of Ra from which the hull is built are copies of like elements' compounds, so a missing competing phase is likelier than usual.", "In our tests on five chlorides and bromides, the gap in r²SCAN with a U was up to 1.5 eV too narrow. We have tested no fluoride, whose gap may be several eV too narrow.", "r²SCAN+U can choose the wrong magnetic order, or give one to a crystal that really has none."], "caution": "Some of these results are doubtful; see the notes after them.", "structure": {"cell": {"a": 5.977, "c": 21.562}, "sites": [["Cs", "3a", 0, 0, 0], ["Ra", "3a", 0, 0, 0.2154], ["Ra", "3a", 0, 0, 0.4228], ["Co", "3a", 0, 0, 0.6085], ["Co", "3a", 0, 0, 0.8249], ["F", "9b", 0.1604, 0.8396, 0.545], ["F", "9b", 0.1638, 0.8362, 0.3185], ["F", "9b", 0.1667, 0.8333, 0.7795]], "relaxed_in": "r²SCAN+U (U = 2.3 eV on Co)", "starting_structure": "a guess, made by putting other elements into another crystal's structure, with its cell estimated from like compounds, by learned potentials and a fit to DFT's volumes"}, "values": {"electron_mass_mₑ": "over 50", "electron_masses_by_direction_mₑ": {"in the ab plane": "over 50", "along c": "over 50"}, "electron_density_of_states_mass_mₑ": 21, "effective_density_of_conduction_states_at_300_K_per_cm3": 2.4e+21, "conduction_bottom_at": "zone-boundary point k = (0, 0, 1.5)", "distance_to_the_next_conduction_band_of_its_spin_eV": 0.87, "distance_to_the_conduction_bottom_of_the_other_spin_eV": 0.02, "hole_mass_mₑ": "over 50", "hole_masses_by_direction_mₑ": {"in the ab plane": 38, "along c": "over 50"}, "hole_density_of_states_mass_mₑ": 26, "effective_density_of_valence_states_at_300_K_per_cm3": 3.3e+21, "valence_top_at": "zone-boundary point k = (0.5, 0, 0.5)", "distance_to_the_next_valence_band_of_its_spin_eV": 0.0, "distance_to_the_valence_top_of_the_other_spin_eV": 0.02}, "ground_state": {"method": "r²SCAN+U", "program": "dft", "energy_above_hull_meV_per_atom": 0, "magnetic_order": "ferrimagnetic"}, "notes_on_the_results": {"notes": ["Electrons, whose edge lies at the zone-boundary point k = (0, 0, 1.5): 110 mₑ in the ab plane and 1200 along c, with a harmonic mean of 160. Their density-of-states mass, that of one band with both spins which would hold as many carriers as all their valleys do, is 21.2 mₑ. At the edge's own wavevector, the next band of its spin lies 1.21 eV higher. Among the states within 0.1 eV of the edge, that vertical distance falls to about 0.87 eV. The other spin's edge lies about 0.02 eV higher.", "Holes, whose edge lies at the zone-boundary point k = (0.5, 0, 0.5): 37.6 mₑ in the ab plane and 3200 along c, with a harmonic mean of 56. Their density-of-states mass, that of one band with both spins which would hold as many carriers as all their valleys do, is 26.0 mₑ. At the edge's own wavevector, the next band of its spin lies 0.11 eV lower. Among the states within 0.1 eV of the edge, that vertical distance falls to zero. The other spin's edge lies about 0.02 eV lower.", "HSE06 puts the conduction bottom at Γ, so the electrons' masses may differ from these.", "The remaining notes are on the crystal's structure and ground state.", "Its opposed Co moments are equal, as in an antiferromagnet, and it counts as ferrimagnetic only because no symmetry relates their sites."], "on_the_method": {"known_error": "We have no test on magnets or on bands as narrow as its electrons' and holes', whose masses depend strongly on the functional and the U, and whose real carriers often hop as small polarons."}}, "run_times": {"this_property": ["r²SCAN+U single point with band energies, 4 runs (14 atoms, 196 k-points, spin-polarised): from 70 s (bands at 40 k-points) to 2.1 min (bands at 320 k-points) on 16 vCPUs (Intel Xeon), summing to 6.7 min.", "BoltzTraP2, band interpolation and Boltzmann transport (14 atoms, 6 bands, 32 irreducible k-points): 5 s on 4 vCPUs (Intel Xeon).", "Together these used 1.8 vCPU-hours."]}}